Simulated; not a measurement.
{"formula": "Mg5VO6", "space_group": "C2/m", "property": "orbital make-up of the electronic states", "method": {"name": "r²SCAN+U (U = 1 eV on V), with Löwdin's projections of the states", "program": "our DFT code", "known_error": "In our tests on eleven compounds of Cr to Ni, VASP's U, which acts on other orbitals than our DFT code's, gave the d states 1 to 9 points more of the valence edge, in one made the lowest empty state another band's, and moved the d states' centre up by up to 0.4 eV and the anion's p down by up to 0.6 in the five where those were compared, while another choice of orbitals often changes a share by 10 to 60% of itself."}, "notes": ["Our DFT code projects the states on free atoms' orbitals, made orthogonal by Löwdin's method, and our own script averages over energy, so counts and shares are approximate.", "A shell's centre is the mean energy of the middle 80% of its filled states, over all its element's atoms, and its marks are the means around their 10% and 90% points. Its count includes its share of the bonds, so a formally empty shell has one too.", "What a shell has below the lowest energy that is counted, as in the 2s bands of N, O and F, is left out, so its count can be short.", "Energies are from the valence-band top, and states are counted down to −12 eV. A shell may have gaps between its marks, so its centre is a mean and needn't be a level. Weight in a distant band can pull a mark far out, and the centre too.", "The U lowers the filled states of the shell that it acts on and raises the empty ones, so these figures depend on its size.", "The shares of the highest filled and the lowest empty state are means over any states that are degenerate with them. Those within 0.3 eV can differ, since a flatter band nearby can outweigh that state.", "The remaining notes are on the crystal's structure and ground state.", "In our tests on oxides, the gap in r²SCAN with a U missed measured ones by 0.5 eV on average, and was about as often too wide as too narrow.", "r²SCAN+U can choose the wrong magnetic order, or give one to a crystal that really has none."], "caution": "Some of these results are doubtful; see the notes after them.", "values": {"filled_shells": {"V 3d": {"electrons_per_atom": 3.6, "centre_eV": -1.15, "lower_mark_eV": -5.8, "upper_mark_eV": -0.1}, "O 2p": {"electrons_per_atom": 5.5, "centre_eV": -4.98, "lower_mark_eV": -6.8, "upper_mark_eV": -3.7}}, "shares_within_0.3_eV_of_the_valence_band_top_percent": {"V 3d": 86, "O 2p": 12, "the rest": 2}, "shares_within_0.3_eV_of_the_conduction_band_bottom_percent": {"O 2p": 3, "the rest": 97}, "shares_of_the_highest_filled_state_percent": {"V 3d": 84, "O 2p": 15, "the rest": 1}, "shares_of_the_lowest_empty_state_percent": {"the rest": 100}}, "structure": {"cell": {"a": 5.18, "b": 8.975, "c": 5.178, "beta": 109.46}, "sites": [["Mg", "2a", 0, 0, 0], ["Mg", "4g", 0, 0.3336, 0], ["Mg", "4h", 0, 0.1669, 0.5], ["V", "2d", 0, 0.5, 0.5], ["O", "4i", 0.2454, 0, 0.755], ["O", "8j", 0.2457, 0.1698, 0.2471]], "relaxed_in": "r²SCAN+U (U = 1 eV on V)", "starting_structure": "a calculated one from the Alexandria database"}, "ground_state": {"method": "r²SCAN+U", "program": "our DFT code", "energy_above_hull_meV_per_atom": 10, "magnetic_order": "antiferromagnetic"}, "notes_on_the_results": {"notes": ["The rest of the states lies in shells that aren't named, such as most elements' outer s, or in no orbital, as between the atoms. At the conduction-band bottom it is so large that the named shells are a poor description. Most metals' empty p shells aren't projected on, so their neighbours' counts and shares take in part of that weight.", "The remaining notes are on the crystal's structure and ground state.", "The lowest calculated mixture of competing phases rests on the fitted energy of V, with which that metal's compounds are usually off by 0.1 eV for each of its atoms, and seldom by over 0.3. Alloys and other metal-rich compounds of V are left out in r²SCAN+U, and one of them might lower the mixture."]}, "run_times": {"this_property": ["Our DFT code, r²SCAN+U single point with density of states (24 atoms, 80 k-points, 891-point k-mesh for the density of states, spin-polarised): 44 s on 16 vCPUs (AMD EPYC)."]}}